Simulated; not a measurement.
{"layers_of": "I", "formula": "I", "series": "Only the coverage changes.", "face": "CoSi(100)", "about": "Part of a network of reactions for the thermal atomic layer deposition of CoSi on itself. The slab was cut from the crystal at rev-vdW-DF2's lattice (a = 4.419 Å), and is 7.5 Å thick, with its lowest 50% of atoms held and Co and Si outermost. In rev-vdW-DF2 it had the lowest surface energy, by only 1 to 3%, of 29 endings of 6 low-index faces that aren't polar, each in its smallest cell, at chemical potentials midway between those of the film's equilibria with its two neighbouring solids. In rev-vdW-DF2's tests of this slab with Cl, CO and an adatom, a finer k-mesh than the energies' moved an energy of adsorption by up to 0.008 eV (0.5%), a wider cell (where the site was the same) by 0.005 eV (0.3%), and more held layers by 0.01 eV (0.7%), where the percentages are of those energies' mean size. The clean slab has no moment in rev-vdW-DF2, but r²SCAN+rVV10 has a magnetic state that is 20 meV an atom lower, which isn't used.", "method": "Plane-wave PAW DFT in our DFT code. rev-vdW-DF2 made the structures and vibrations, from starts that learned potentials proposed, and r²SCAN+rVV10, optB88-vdW and RPBE are single points on those structures. optB88-vdW is close kin to rev-vdW-DF2, so their agreement shows little. RPBE has no dispersion, so it binds large fragments too weakly, to the slab and to each other. A star marks what is adsorbed. Energies are electronic, with no zero-point energy unless they say so. PET-MAD ran with D3 dispersion. The slab is Co48Si48, with its lowest 48 atoms held, in a cell of 1.17 nm² by 22.5 Å, with a dipole correction. Its k-mesh is 2×2 shifted for structures and 3×3 for energies, which are extrapolated from a Gaussian smearing of 0.2 eV. Each energy had a search for lower electronic states. rev-vdW-DF2's also tested for a magnet, and the other methods have spin only where it found one. Each layer is the lowest that was found with every copy whole and touching the slab, and with no atom of the slab over about 1.8 Å from its site. It has to repeat with the cell, so an order that doesn't fit is missed. Copies may not come within bonding distance, of about 1.25 single bonds, except by metal, Si or B atoms, or as bare P. Nothing here tests a layer against breaking up, or against a compound of the film.", "known_errors": ["Against 9 binding energies of H, O and small molecules on Ru, Rh and Ir, derived from measurements, the mean absolute error was 0.33 eV (29% of the mean size) in rev-vdW-DF2, 0.49 (43%) in r²SCAN+rVV10, 0.33 (29%) in optB88-vdW and 0.29 (25%) in RPBE. In rev-vdW-DF2, all of them were too strong. RPBE's error is mostly that of NH₃ and two alkanes, which it binds too weakly or not at all. In rev-vdW-DF2, 7 differences between them of over 0.2 eV (0.61 on average) were 25% off, and 100% had the right sign. So rev-vdW-DF2 missed our pass mark (0.2 eV and 25%, with differences under 50% off and 85% right in sign). Trends between faces are barely tested. No measured case had a halogen, a precursor or a large ligand, or was on Mo or a compound.", "Against the 7 densest layers seen in vacuum on Ru and Rh, the mean absolute error was 0.10 of a layer (17% of the mean size) in rev-vdW-DF2, 0.14 (23%) in r²SCAN+rVV10, 0.10 (17%) in optB88-vdW and 0.08 (14%) in RPBE. Ours end where one more molecule binds by under 30 kT, partly at assumed temperatures, and Cl's and Br's were 56% and 31% too dense in rev-vdW-DF2, though slow sticking may limit the measured ones. Against 2 measured falls of binding with coverage on Ru, the mean absolute error was 0.18 eV (41% of the mean size) in rev-vdW-DF2, 0.15 (34%) in r²SCAN+rVV10, 0.18 (40%) in optB88-vdW and 0.07 (16%) in RPBE. So rev-vdW-DF2 met our pass mark (20% in the layers, and 0.2 eV and 50% in the falls). No measured case was of a large ligand, or on Mo or a compound.", "For 42 random fragments and faces, a search twice as long from another seed differed by 0.010 eV a copy on average over 216 counts (4% of their mean change with coverage), and 0.24 at worst, where no atom of the slab had moved by over 0.8 Å. Where one had, it was 0.037 eV a copy on average over 69 counts (11% of their mean change with coverage), and 0.23 at worst.", "In 54 random cases with no spin in the narrower cells, VASP's r²SCAN+rVV10 gave the changes in a copy's mean energy with coverage within 0.011 eV of this program's on average (2.4% of their mean size), and 0.05 eV at worst."], "search": "At each count the learned potential PET-MAD began 64 to 80 relaxations, of ordered and random arrangements and of changes to the lowest. Another learned potential also ranked the lowest, with short anneals. DFT relaxed up to 4 of each count, and a lower one may exist.", "reaction": "½ I2(g) → I*", "how_to_read": "A further copy's energy is the mean for those added since the row before. Structures have z from the clean slab's highest atom. Only the last listed copy vibrates, with everything else still, and it needn't be a typical one.", "clean_face_in_rev-vdW-DF2": {"sides_Å": [[12.5, 0.0], [-3.12, 9.37]], "repeats_of_its_smallest_cell": 6, "work_function_eV": 4.79, "highest_atoms_Å": "Si 7.82 3.70 -2.17; Si 10.94 0.57 -2.17; Si 1.57 3.70 -2.17; Si 4.69 0.57 -2.17; Si 4.69 6.82 -2.17; Si -1.56 6.82 -2.17; Co 5.61 4.66 -2.16; Co 8.74 1.54 -2.16; Co -0.64 4.66 -2.16; Co 2.48 1.54 -2.16; Co 2.48 7.79 -2.16; Co 8.73 7.79 -2.16; Co 4.73 2.49 -0.87; Co 4.74 8.74 -0.87; Co 10.98 2.49 -0.86; Co -1.52 8.74 -0.87; Co 1.61 5.62 -0.87; Co 7.86 5.61 -0.87; Si 6.86 1.55 -0.64; Si 6.86 7.79 -0.64; Si 0.61 1.55 -0.64; Si 0.61 7.80 -0.64; Si 3.73 4.67 -0.64; Si 9.98 4.67 -0.64; Si 6.35 4.07 0.00; Si 9.47 0.95 0.00; Si 0.10 4.08 0.00; Si 3.22 0.95 0.00; Si 3.22 7.20 0.00; Si 9.47 7.20 0.00; Co 8.46 3.07 -0.07; Co 8.46 9.32 -0.07; Co 2.21 3.08 -0.07; Co 2.21 9.33 -0.07; Co 5.34 6.20 -0.07; Co -0.91 6.20 -0.07"}, "layers": [{"copies": 1, "per_nm²": 0.9, "each_further_copy_eV": {"rev-vdW-DF2": -1.59, "r²SCAN+rVV10": -1.74, "optB88-vdW": -1.59, "RPBE": -1.19, "range": "0.55 eV, 36% of their mean size (0.15 eV without RPBE)", "signs": "agree"}, "in_rev-vdW-DF2": {"copies_by_their_bonds": {"I to 1 Co and 1 Si": 1}, "bonds_to_the_slab_Å": {"I–Co": "2.57", "I–Si": "2.76"}, "mean_bader_charge_e": -0.29, "work_function_eV": 4.92, "largest_move_of_a_slab_atom_Å": 0.11, "the_last_copy's_wavenumbers_cm-1": "35 48 117", "structure_Å": "I 1.34 3.43 2.40"}}, {"copies": 2, "per_nm²": 1.7, "each_further_copy_eV": {"rev-vdW-DF2": -1.63, "r²SCAN+rVV10": -1.78, "optB88-vdW": -1.63, "RPBE": -1.19, "range": "0.59 eV, 38% of their mean size (0.15 eV without RPBE)", "signs": "agree"}, "mean_of_all_copies_eV": {"rev-vdW-DF2": -1.61, "r²SCAN+rVV10": -1.76, "optB88-vdW": -1.61, "RPBE": -1.19}, "in_rev-vdW-DF2": {"copies_by_their_bonds": {"I to 1 Co and 1 Si": 2}, "bonds_to_the_slab_Å": {"I–Co": "2.61 to 2.62", "I–Si": "2.70 to 2.73"}, "to_the_nearest_other_copy_Å": "4.40", "mean_bader_charge_e": -0.31, "work_function_eV": 5.05, "largest_move_of_a_slab_atom_Å": 0.09, "the_last_copy's_wavenumbers_cm-1": "34 50 116", "structure_Å": "I 2.44 1.99 2.40; I 2.50 8.33 2.40"}}, {"copies": 3, "per_nm²": 2.6, "each_further_copy_eV": {"rev-vdW-DF2": -1.6, "r²SCAN+rVV10": -1.73, "optB88-vdW": -1.61, "RPBE": -1.13, "range": "0.60 eV, 40% of their mean size (0.13 eV without RPBE)", "signs": "agree"}, "mean_of_all_copies_eV": {"rev-vdW-DF2": -1.6, "r²SCAN+rVV10": -1.75, "optB88-vdW": -1.61, "RPBE": -1.17}, "in_rev-vdW-DF2": {"copies_by_their_bonds": {"I to 1 Co and 1 Si": 3}, "bonds_to_the_slab_Å": {"I–Co": "2.56 to 2.62", "I–Si": "2.70 to 2.77"}, "to_the_nearest_other_copy_Å": "4.41 to 4.62", "mean_bader_charge_e": -0.29, "work_function_eV": 5.12, "largest_move_of_a_slab_atom_Å": 0.11, "the_last_copy's_wavenumbers_cm-1": "34 53 116", "structure_Å": "I 1.36 3.45 2.40; I 5.63 5.21 2.40; I 2.43 8.25 2.40"}}, {"copies": 4, "per_nm²": 3.4, "each_further_copy_eV": {"rev-vdW-DF2": -1.64, "r²SCAN+rVV10": -1.79, "optB88-vdW": -1.65, "RPBE": -1.13, "range": "0.66 eV, 43% of their mean size (0.15 eV without RPBE)", "signs": "agree"}, "mean_of_all_copies_eV": {"rev-vdW-DF2": -1.61, "r²SCAN+rVV10": -1.76, "optB88-vdW": -1.62, "RPBE": -1.16}, "in_rev-vdW-DF2": {"copies_by_their_bonds": {"I to 1 Co and 1 Si": 4}, "bonds_to_the_slab_Å": {"I–Co": "2.60 to 2.62", "I–Si": "2.69 to 2.72"}, "to_the_nearest_other_copy_Å": "4.39 to 4.43", "mean_bader_charge_e": -0.29, "work_function_eV": 5.18, "largest_move_of_a_slab_atom_Å": 0.08, "the_last_copy's_wavenumbers_cm-1": "36 55 118", "structure_Å": "I 2.48 8.30 2.40; I -0.72 5.12 2.39; I 5.64 5.20 2.40; I 2.42 2.05 2.39"}}, {"copies": 5, "per_nm²": 4.3, "each_further_copy_eV": {"rev-vdW-DF2": -1.6, "r²SCAN+rVV10": -1.73, "optB88-vdW": -1.61, "RPBE": -1.05, "range": "0.68 eV, 45% of their mean size (0.13 eV without RPBE)", "signs": "agree"}, "mean_of_all_copies_eV": {"rev-vdW-DF2": -1.61, "r²SCAN+rVV10": -1.75, "optB88-vdW": -1.62, "RPBE": -1.14}, "in_rev-vdW-DF2": {"copies_by_their_bonds": {"I to 1 Co and 1 Si": 5}, "bonds_to_the_slab_Å": {"I–Co": "2.59 to 2.61", "I–Si": "2.71 to 2.73"}, "to_the_nearest_other_copy_Å": "4.36 to 4.43", "mean_bader_charge_e": -0.28, "work_function_eV": 5.22, "largest_move_of_a_slab_atom_Å": 0.09, "the_last_copy's_wavenumbers_cm-1": "40 50 118", "structure_Å": "I 5.56 5.18 2.39; I 8.74 8.31 2.40; I 8.72 2.09 2.39; I 2.47 8.30 2.40; I -0.63 5.23 2.39"}}, {"copies": 6, "per_nm²": 5.1, "each_further_copy_eV": {"rev-vdW-DF2": -1.64, "r²SCAN+rVV10": -1.78, "optB88-vdW": -1.66, "RPBE": -1.05, "range": "0.73 eV, 48% of their mean size (0.14 eV without RPBE)", "signs": "agree"}, "mean_of_all_copies_eV": {"rev-vdW-DF2": -1.62, "r²SCAN+rVV10": -1.76, "optB88-vdW": -1.62, "RPBE": -1.12}, "in_rev-vdW-DF2": {"copies_by_their_bonds": {"I to 1 Co and 1 Si": 6}, "bonds_to_the_slab_Å": {"I–Co": "2.59", "I–Si": "2.72"}, "to_the_nearest_other_copy_Å": "4.42", "mean_bader_charge_e": -0.27, "work_function_eV": 5.25, "largest_move_of_a_slab_atom_Å": 0.09, "the_last_copy's_wavenumbers_cm-1": "39 54 120", "structure_Å": "I 8.74 8.35 2.39; I -0.64 5.22 2.39; I 5.61 5.22 2.39; I 2.49 8.35 2.39; I 2.49 2.10 2.39; I 8.74 2.10 2.39"}}, {"copies": 7, "per_nm²": 6.0, "each_further_copy_eV": {"rev-vdW-DF2": -0.3, "r²SCAN+rVV10": -0.31, "optB88-vdW": -0.24, "RPBE": 0.56, "range": "0.87 eV, 247% of their mean size (0.07 eV without RPBE)", "signs": "differ, but only by RPBE's"}, "mean_of_all_copies_eV": {"rev-vdW-DF2": -1.43, "r²SCAN+rVV10": -1.55, "optB88-vdW": -1.43, "RPBE": -0.88}, "in_rev-vdW-DF2": {"copies_by_their_bonds": {"I to 1 Co and 1 Si": 4, "I to 1 Co": 2, "I to 2 Co and 2 Si": 1}, "bonds_to_the_slab_Å": {"I–Co": "2.48 to 2.71", "I–Si": "2.60 to 3.09"}, "to_the_nearest_other_copy_Å": "3.69 to 4.04", "mean_bader_charge_e": -0.23, "work_function_eV": 5.14, "largest_move_of_a_slab_atom_Å": 0.26, "the_last_copy_is_bonded": "I to 1 Co and 1 Si", "the_last_copy's_wavenumbers_cm-1": "41 58 116", "structure_Å": "I 5.05 2.05 1.89; I -1.68 6.51 2.38; I 2.27 7.78 2.35; I 10.82 0.04 2.40; I 5.61 5.83 2.49; I 8.69 3.28 2.50; I 1.24 3.31 2.41"}}, {"copies": 8, "per_nm²": 6.8, "each_further_copy_eV": {"rev-vdW-DF2": -0.29, "r²SCAN+rVV10": -0.3, "optB88-vdW": -0.29, "RPBE": 0.48, "range": "0.78 eV, 229% of their mean size (0.01 eV without RPBE)", "signs": "differ, but only by RPBE's"}, "mean_of_all_copies_eV": {"rev-vdW-DF2": -1.29, "r²SCAN+rVV10": -1.4, "optB88-vdW": -1.28, "RPBE": -0.71}, "in_rev-vdW-DF2": {"copies_by_their_bonds": {"I to 1 Co and 1 Si": 4, "I to 1 Co": 2, "I to 2 Co and 3 Si": 1, "I to 1 Si": 1}, "bonds_to_the_slab_Å": {"I–Co": "2.49 to 2.70", "I–Si": "2.56 to 3.13"}, "to_the_nearest_other_copy_Å": "3.44 to 3.84", "mean_bader_charge_e": -0.22, "work_function_eV": 5.13, "largest_move_of_a_slab_atom_Å": 0.36, "the_last_copy_is_bonded": "I to 1 Si", "the_last_copy's_wavenumbers_cm-1": "59 78 84", "structure_Å": "I 5.24 2.13 1.87; I -1.65 6.24 2.39; I 2.35 7.81 2.31; I 10.69 0.04 2.38; I 5.62 5.84 2.48; I 8.85 3.41 2.45; I 1.41 3.71 2.38; I 2.21 0.21 2.75"}}, {"copies": 9, "per_nm²": 7.7, "each_further_copy_eV": {"rev-vdW-DF2": -0.07, "r²SCAN+rVV10": -0.06, "optB88-vdW": 0.04, "RPBE": 0.86, "range": "0.93 eV, 361% of their mean size (0.11 eV without RPBE)", "signs": "differ"}, "mean_of_all_copies_eV": {"rev-vdW-DF2": -1.15, "r²SCAN+rVV10": -1.25, "optB88-vdW": -1.14, "RPBE": -0.54}, "in_rev-vdW-DF2": {"copies_by_their_bonds": {"I to 1 Co and 1 Si": 3, "I to 1 Co": 3, "I to 2 Co and 3 Si": 1, "I to 1 Si": 1, "I to 2 Co and 2 Si": 1}, "bonds_to_the_slab_Å": {"I–Co": "2.48 to 2.80", "I–Si": "2.61 to 3.13"}, "to_the_nearest_other_copy_Å": "3.52 to 3.66", "mean_bader_charge_e": -0.21, "work_function_eV": 5.07, "largest_move_of_a_slab_atom_Å": 0.36, "the_last_copy_is_bonded": "I to 1 Co and 1 Si", "the_last_copy's_wavenumbers_cm-1": "67 80 113", "structure_Å": "I 6.87 2.94 2.33; I 12.55 0.13 2.37; I 4.64 -0.03 2.42; I 10.53 3.18 1.83; I 2.00 3.07 2.50; I -0.60 6.48 2.47; I 8.82 0.03 2.78; I 7.66 6.32 1.76; I 4.02 6.12 2.36"}}, {"copies": 10, "per_nm²": 8.5, "each_further_copy_eV": {"rev-vdW-DF2": -0.24, "r²SCAN+rVV10": -0.22, "optB88-vdW": -0.2, "RPBE": 0.63, "range": "0.87 eV, 270% of their mean size (0.04 eV without RPBE)", "signs": "differ, but only by RPBE's"}, "mean_of_all_copies_eV": {"rev-vdW-DF2": -1.06, "r²SCAN+rVV10": -1.15, "optB88-vdW": -1.04, "RPBE": -0.42}, "in_rev-vdW-DF2": {"copies_by_their_bonds": {"I to 1 Co": 4, "I to 1 Si": 2, "I to 1 Co and 1 Si": 2, "I to 2 Co and 3 Si": 2}, "bonds_to_the_slab_Å": {"I–Co": "2.48 to 2.73", "I–Si": "2.56 to 3.09"}, "to_the_nearest_other_copy_Å": "3.55 to 3.61", "mean_bader_charge_e": -0.2, "work_function_eV": 5.11, "largest_move_of_a_slab_atom_Å": 0.37, "the_last_copy_is_bonded": "I to 2 Co and 3 Si", "the_last_copy's_wavenumbers_cm-1": "77 97 116", "structure_Å": "I 5.35 5.72 2.45; I 11.60 5.72 2.45; I -0.81 9.56 2.80; I 5.44 9.56 2.80; I 2.20 7.75 2.23; I 8.46 7.74 2.23; I 2.34 3.83 2.41; I 8.59 3.83 2.41; I 11.64 1.96 1.85; I 5.39 1.96 1.85"}}], "denser_layers": "With 11 copies PET-MAD's relaxations left no such layer: two copies came within bonding distance (32 starts). DFT didn't try that count. So the last row is where the search ended, and a real layer may saturate before or after it.", "lower_structures": ["In rev-vdW-DF2, with 9 in the cell, a start in which two copies came within bonding distance ended 0.14 eV a cell lower, so that layer is at best metastable."], "whether_the_methods_agree_on_further_copies": {"margin_eV": 0.05, "on_each_member's_sign": {"agree": 6, "disagree": 4}, "on_each_pair's_order": {"agree": 28, "disagree": 3, "too_close_to_tell": 14}}, "run_times": ["a search for a fragment's layers with the learned potential PET-MAD (108 atoms): 1,968 s on 16 vCPUs (AMD EPYC).", "anneals by molecular dynamics, and relaxations with a learned potential, and not DFT, 10 runs (97 to 106 atoms): 103 to 140 s each on one shared H100.", "relaxations with a learned potential, and not DFT, 10 runs (97 to 106 atoms): 1 to 2 s each on one shared H100.", "rev-vdW-DF2 relaxation of a slab in our DFT code, 39 runs (96 to 106 atoms): 26 to 345 s each on 16 vCPUs (AMD EPYC, Intel Xeon).", "rev-vdW-DF2 single point on a slab in our DFT code, with a search for lower electronic states, 12 runs (96 to 106 atoms): 20 to 693 s each on 16 vCPUs (AMD EPYC).", "r²SCAN+rVV10 single point on a slab in our DFT code, with a search for lower electronic states, 11 runs (96 to 106 atoms): 140 to 250 s each on 16 vCPUs (AMD EPYC).", "optB88-vdW single point on a slab in our DFT code, with a search for lower electronic states, 11 runs (96 to 106 atoms): 38 to 81 s each on 16 vCPUs (AMD EPYC).", "RPBE single point on a slab in our DFT code, with a search for lower electronic states, 11 runs (96 to 106 atoms): 33 to 73 s each on 16 vCPUs (AMD EPYC).", "rev-vdW-DF2 force constants of an adsorbate by finite differences in our DFT code, 10 runs (97 to 106 atoms): 110 to 281 s each on 16 vCPUs (AMD EPYC, Intel Xeon)."]}